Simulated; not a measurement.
{"material": "amorphous Hf₆₀Al₄₀ oxynitride with 41% N", "nominal_atomic_percent": {"Al": 16.04, "Hf": 24.06, "N": 24.56, "O": 35.34}, "how_its_cells_were_made": "The learned potential PET-MAD-S 1.6 cooled 6 melts of about 99 atoms (starting temperature 3900 to 4300 K) at 85 to 280 K/ps, with its pressure corrected to DFT's, to 45% of their starting temperature, and then to 300 K in a few ps. VASP, in r²SCAN+rVV10 without spin, then relaxed each glass's atoms and volume at 0 K. Springs kept the hot anions from pairing. So fast a quench leaves more disorder than a real glass has, and the composition may really crystallise or unmix.", "cell": "Number 4 of 6. One cell's values scatter about the glass's.", "atoms_in_the_cell": {"Al": 17, "Hf": 24, "N": 25, "O": 36}, "structure": {"method": "A learned potential's quench, last relaxed in r²SCAN+rVV10 by our DFT code.", "cubic_cell_side_angstrom": 10.753, "positions_angstrom": {"Al": [[2.46, 0.17, 8.4], [7.88, 5.88, 5.81], [10.63, 1.73, 7.88], [10.15, 7.45, 7.77], [7.71, 8.88, 6.56], [9.11, 10.23, 9.55], [6.03, 3.24, 6.56], [0.81, 3.91, 10.43], [4.16, 8.26, 8.66], [10.72, 9.78, 7.18], [7.14, 7.82, 9.04], [0.71, 9.25, 10.57], [1.41, 0.99, 5.34], [3.68, 2.07, 3.61], [1.85, 6.42, 9.43], [2.6, 10.29, 3.6], [10.27, 5.77, 4.51]], "Hf": [[1.94, 7.52, 5.03], [10.53, 4.54, 7.42], [4.74, 5.88, 7.13], [2.41, 4.09, 5.61], [5.44, 0.42, 8.64], [8.67, 5.19, 0.08], [7.34, 4.88, 2.94], [0.44, 6.81, 1.79], [6.49, 9.62, 0.81], [4.49, 10.19, 5.82], [9.9, 9.4, 3.29], [3.3, 8.05, 1.28], [6.44, 8.14, 3.61], [6.05, 2.48, 0.94], [7.94, 0.91, 6.61], [6.85, 0.98, 3.6], [5.42, 5.95, 10.62], [1.22, 3.28, 2.69], [8.28, 2.82, 8.88], [3.56, 3.49, 8.87], [3.91, 5.74, 3.35], [2.98, 0.99, 0.68], [8.95, 1.56, 1.43], [9.42, 2.73, 4.51]], "N": [[0.83, 2.65, 4.72], [9.53, 2.74, 6.68], [4.95, 4.93, 8.94], [10.67, 5.32, 0.36], [2.33, 7.18, 2.95], [3.37, 6.02, 5.45], [8.7, 4.77, 4.52], [3.34, 8.94, 4.82], [6.5, 2.18, 8.05], [7.11, 0.64, 1.45], [8.11, 2.99, 0.11], [6.51, 10.22, 7.05], [3.31, 0.92, 4.99], [3.88, 9.84, 7.84], [10.41, 9.07, 8.93], [7.29, 6.72, 10.41], [5.91, 6.12, 3.65], [9.05, 0.9, 8.42], [3.21, 3.83, 3.6], [1.73, 7.62, 0.05], [1.06, 0.52, 7.14], [1.93, 10.66, 10.14], [10.71, 8.88, 1.59], [8.91, 0.73, 3.73], [6.81, 2.15, 5.3]], "O": [[8.35, 7.87, 7.83], [0.91, 10.32, 4.23], [2.32, 1.39, 2.65], [5.01, 1.71, 2.57], [3.12, 6.93, 8.24], [0.41, 6.2, 8.46], [8.82, 4.74, 8.73], [7.91, 8.9, 2.55], [5.3, 8.57, 2.03], [1.55, 2.69, 0.71], [10.46, 7.48, 3.97], [0.57, 8.24, 6.54], [4.04, 6.1, 1.32], [3.08, 9.98, 1.92], [2.27, 4.73, 9.82], [7.36, 2.86, 2.71], [1.78, 3.65, 7.48], [10.05, 2.88, 2.49], [9.14, 9.92, 6.21], [7.39, 9.53, 9.73], [8.63, 5.95, 1.98], [5.69, 7.56, 7.92], [0.53, 5.15, 3.13], [7.42, 7.61, 5.38], [4.23, 2.63, 10.71], [4.28, 3.73, 6.69], [0.81, 5.36, 5.7], [9.47, 6.15, 6.52], [4.72, 8.05, 10.32], [6.22, 4.52, 1.1], [3.68, 1.5, 8.38], [5.07, 0.14, 10.63], [9.72, 0.21, 0.27], [10.71, 3.03, 9.12], [6.54, 5.0, 6.52], [6.03, 10.0, 4.4]]}}, "density": {"method": "The volume that VASP's r²SCAN+rVV10 gave after the learned potential's quench.", "known_error": "It was 4% from the measured density (root mean square) in 45 oxide glasses and dense films.", "g_per_cm3": 7.57}, "thermal_conductivity": {"method": "Calculated by the harmonic theory of Allen and Feldman, in r²SCAN+rVV10 without spin, by our plane-wave PAW DFT code. That relaxed the cell's atoms again at its volume, to 0.003 eV/Å, and found its force constants by perturbation theory, at 500 eV and Γ. They were interpolated to 4×4×4 wavevectors, with the long-ranged forces of the Born charges. A mode's diffusivity sums its couplings to the others by the heat flux, and we gave that sum's delta function a Gaussian's standard deviation of 1.3 meV, which is four spacings of the lower half of the modes. The modes have Bose–Einstein statistics, and the structure is frozen at every temperature. Anharmonicity, the long free paths of sound waves, any electrons' heat and a film's interfaces are left out.", "known_error": "It usually reads low, and it failed its check on films. For about 55 bulk oxide glasses at room temperature, it gave a median 0.8 of the measured value, and 0.65 to 1.1 for eight in ten. About a quarter of those were measured as diffusivities, which we multiplied by our own heat capacities. For 19 oxide and nitride films the median was 0.8 too, but that range was 0.5 to 1.6, and it predicted the changes between one laboratory's films no better than assuming none. In–Zn and In–Ga–Zn oxides read 0.45 to 0.75, and no oxide of Hf or Zr could be checked. Other temperatures are nearly unchecked, and the cold values can be much lower still, as Si₃N₄'s was at 100 K.", "cautions": ["Some of these results are doubtful; see the notes after them."], "at_300_k_w_per_m_k": 0.805, "along_x_y_and_z_at_300_k_w_per_m_k": [0.787, 0.821, 0.809], "by_temperature_w_per_m_k": {"100 K": 0.376, "150 K": 0.526, "200 K": 0.646, "250 K": 0.737, "300 K": 0.805, "400 K": 0.894, "500 K": 0.946, "600 K": 0.978}, "notes_on_the_results": {"cautions": ["In this cell, some interpolated modes away from Γ are imaginary, and are left out."]}}, "dielectric_response": {"method": "Perturbation theory in r²SCAN+rVV10 by our DFT code, on a shifted 2×2×2 mesh, with the ions' part from the harmonic modes at Γ. One soft mode can dominate that part in a cell.", "known_error": "These weren't themselves checked against measurements. In 356 oxide cells both constants were a median 2% above those of a method in VASP, whose static constant erred by about 25% against measured oxides. That one was 1.6 to 1.8 times too high for five of nine films with much La or Zr, and only 0.4 to 0.6 of the four highest measured constants, those of Nb₂O₅, SrTa₂O₆, LaLuO₃ and a bismuth borate.", "electronic_dielectric_constant": 4.85, "static_dielectric_constant": 20.4, "mean_born_charges_e": {"Al": 2.9, "Hf": 4.61, "N": -2.92, "O": -2.41}}, "notes_on_the_results": {"remarks": ["1 of the 6 melts showed Bragg peaks at first, and ended amorphous only when cooled again, faster."]}, "run_times": ["r²SCAN+rVV10 relaxation, perturbation theory with a field and Allen–Feldman sums in our DFT code (102 atoms): 692 s on 16 vCPUs (AMD EPYC)."]}